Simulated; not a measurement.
{"formula": "Sr2Zr7O16", "space_group": "R-3", "property": "phonon spectrum", "method": {"name": "harmonic phonons by finite displacements in r²SCAN", "program": "The DFT code for the forces and phonopy 4.13 for the interpolation, with our own scripts for the force constants and sums", "known_error": "In our tests of r²SCAN on insulators without moments, the highest optical frequency at Γ, without any longitudinal shift, was typically 1.3% from the measured one (91 crystals) and the entropy at 298 K 1.2% (62), with nine in ten within about 6 and 4%, but one soft polar mode was 30% too low."}, "notes": ["The force constants are from frozen waves at 4 distinct wavevectors, on a superlattice that is at least 12 Å across.", "The LO–TO splitting is from Born charges and ε∞ found by perturbation theory with r²SCAN.", "The sums over the modes are given whether or not the crystal survives to each temperature, and leave out anharmonicity and thermal expansion.", "An instability between the calculated wavevectors could be missed, as could a weak one to a uniform strain.", "The Debye temperature is that of a Debye spectrum with the same mean frequency, and can lie far from the usual one, which rests on the sound waves.", "The dispersion's lines are in the reciprocal axes of the conventional cell, and run from Γ up to the wave that doubles the primitive cell. A point with * is interpolated, which is least sure for the lowest branches, and can make a real mode imaginary. At ζ = 0 the longitudinal modes have their shift for that direction.", "Wavevectors q are in the reciprocal axes of the conventional cell.", "The remaining notes are on the crystal's structure and ground state.", "The gap in r²SCAN is typically 20 to 30% too narrow, by our tests."], "structure": {"cell": {"a": 6.417, "c": 26.833}, "sites": [["Sr", "6c", 0, 0, 0.3335], ["Zr", "3a", 0, 0, 0], ["Zr", "18f", 0.0015, 0.3715, 0.885], ["O", "6c", 0, 0, 0.2367], ["O", "6c", 0, 0, 0.4283], ["O", "18f", 0.0057, 0.2802, 0.9577], ["O", "18f", 0.0135, 0.2898, 0.1367]], "relaxed_in": "r²SCAN", "starting_structure": "a calculated one from the Materials Project"}, "values": {"has_imaginary_modes": false, "highest_frequency_cm-1": 777, "optical_frequencies_at_gamma_cm-1": [107, 107, 128, 128, 130, 136, 149, 149, 155, 155, 181, 182, 190, 190, 190, 190, 211, 216, 216, 216, 226, 248, 248, 253, 277, 278, 281, 281, 282, 282, 297, 302, 302, 309, 309, 313, 342, 342, 348, 375, 375, 378, 378, 382, 385, 385, 387, 416, 434, 434, 452, 459, 459, 463, 463, 507, 509, 528, 528, 541, 541, 573, 579, 579, 585, 585, 628, 699, 699, 713, 713, 774], "frequencies_at_zone_boundary_cm-1": {"q = (0, 0, 3/2)": [70, 70, 76, 76, 128, 129, 129, 130, 135, 145, 148, 148, 152, 152, 172, 185, 185, 196, 197, 197, 209, 221, 221, 242, 243, 243, 265, 265, 272, 273, 287, 287, 288, 296, 313, 313, 318, 328, 328, 348, 348, 348, 352, 352, 373, 373, 393, 393, 398, 430, 436, 436, 450, 456, 462, 462, 474, 486, 506, 530, 530, 533, 533, 574, 578, 578, 587, 587, 609, 700, 700, 713, 713, 726, 777], "q = (1/2, 0, 1/2)": [101, 107, 110, 112, 116, 126, 129, 129, 140, 140, 148, 148, 155, 165, 174, 179, 185, 190, 194, 201, 214, 220, 223, 230, 233, 239, 252, 265, 265, 274, 279, 289, 294, 310, 312, 313, 314, 325, 328, 334, 341, 344, 354, 358, 361, 380, 390, 399, 406, 407, 422, 434, 444, 464, 468, 473, 480, 502, 515, 528, 528, 534, 540, 552, 556, 585, 587, 598, 661, 682, 695, 698, 702, 722, 762], "q = (0, 1/2, 1)": [106, 111, 113, 115, 119, 121, 128, 134, 137, 144, 145, 148, 153, 161, 169, 178, 189, 192, 199, 202, 209, 209, 227, 233, 236, 241, 257, 259, 268, 277, 279, 290, 292, 297, 302, 312, 317, 318, 335, 335, 338, 348, 355, 363, 367, 380, 383, 390, 402, 412, 429, 431, 443, 455, 462, 475, 493, 504, 516, 518, 530, 540, 541, 554, 555, 584, 589, 599, 658, 685, 697, 699, 713, 715, 758]}, "dispersion_cm-1": {"(ζ, 0, 0)": {"ζ = 0": [0, 0, 0, 107, 107, 128, 128, 130, 136, 149, 149, 155, 157, 181, 182, 190, 190, 190, 190, 211, 216, 216, 216, 226, 248, 253, 257, 277, 278, 281, 282, 282, 286, 297, 302, 309, 309, 313, 325, 342, 348, 375, 375, 376, 378, 382, 385, 385, 387, 416, 422, 434, 452, 459, 459, 463, 463, 507, 509, 512, 528, 541, 541, 550, 573, 579, 585, 585, 628, 682, 699, 713, 713, 715, 774], "ζ = 3/4*": [73, 75, 103, 105, 123, 129, 130, 134, 139, 142, 145, 149, 156, 170, 176, 180, 184, 187, 196, 203, 207, 216, 220, 228, 245, 246, 254, 259, 268, 273, 286, 288, 294, 296, 305, 314, 319, 322, 332, 339, 345, 350, 358, 363, 370, 373, 382, 388, 408, 424, 431, 433, 451, 456, 463, 466, 475, 501, 508, 520, 534, 535, 537, 556, 560, 584, 585, 590, 648, 693, 700, 704, 710, 722, 765], "ζ = 3/2": [106, 111, 113, 115, 119, 121, 128, 134, 137, 144, 145, 148, 153, 161, 169, 178, 189, 192, 199, 202, 209, 209, 227, 233, 236, 241, 257, 259, 268, 277, 279, 290, 292, 297, 302, 312, 317, 318, 335, 335, 338, 348, 355, 363, 367, 380, 383, 390, 402, 412, 429, 431, 443, 455, 462, 475, 493, 504, 516, 518, 530, 540, 541, 554, 555, 584, 589, 599, 658, 685, 697, 699, 713, 715, 758]}, "(ζ, ζ, 0)": {"ζ = 0": [0, 0, 0, 107, 107, 128, 128, 130, 136, 149, 149, 155, 157, 181, 182, 190, 190, 190, 190, 211, 216, 216, 216, 226, 248, 253, 257, 277, 278, 281, 282, 282, 286, 297, 302, 309, 309, 313, 325, 342, 348, 375, 375, 376, 378, 382, 385, 385, 387, 416, 422, 434, 452, 459, 459, 463, 463, 507, 509, 512, 528, 541, 541, 550, 573, 579, 585, 585, 628, 682, 699, 713, 713, 715, 774], "ζ = 1/3*": [106, 109, 110, 115, 121, 128, 133, 136, 137, 142, 143, 145, 149, 155, 163, 174, 189, 193, 199, 207, 217, 222, 230, 236, 238, 253, 255, 261, 265, 273, 279, 285, 291, 296, 304, 308, 316, 326, 328, 336, 339, 348, 352, 355, 359, 385, 390, 394, 406, 411, 425, 429, 445, 454, 469, 485, 488, 491, 510, 524, 527, 536, 544, 560, 561, 570, 601, 602, 655, 685, 690, 703, 708, 711, 760], "ζ = 1/2": [106, 111, 113, 115, 119, 121, 128, 134, 137, 144, 145, 148, 153, 161, 169, 178, 189, 192, 199, 202, 209, 209, 227, 233, 236, 241, 257, 259, 268, 277, 279, 290, 292, 297, 302, 312, 317, 318, 335, 335, 338, 348, 355, 363, 367, 380, 383, 390, 402, 412, 429, 431, 443, 455, 462, 475, 493, 504, 516, 518, 530, 540, 541, 554, 555, 584, 589, 599, 658, 685, 697, 699, 713, 715, 758]}, "(0, 0, ζ)": {"ζ = 0": [0, 0, 0, 107, 107, 128, 128, 133, 136, 149, 149, 155, 155, 181, 183, 190, 190, 190, 190, 211, 216, 216, 226, 231, 248, 248, 264, 277, 278, 281, 281, 282, 282, 297, 302, 302, 309, 309, 313, 342, 342, 375, 375, 375, 378, 378, 382, 385, 385, 416, 434, 434, 445, 459, 459, 460, 463, 506, 509, 528, 528, 541, 541, 573, 579, 579, 585, 585, 603, 699, 699, 713, 713, 731, 774], "ζ = 3/4*": [39, 39, 71, 97, 97, 129, 129, 132, 136, 147, 147, 156, 156, 173, 180, 180, 187, 196, 201, 201, 210, 218, 218, 241, 246, 246, 267, 271, 271, 278, 282, 285, 285, 295, 309, 309, 316, 316, 317, 346, 346, 357, 364, 364, 375, 375, 391, 391, 396, 421, 435, 435, 450, 456, 461, 461, 467, 500, 506, 528, 528, 538, 538, 573, 579, 579, 586, 586, 606, 699, 699, 713, 713, 728, 775], "ζ = 3/2": [70, 70, 76, 76, 128, 129, 129, 130, 135, 145, 148, 148, 152, 152, 172, 185, 185, 196, 197, 197, 209, 221, 221, 242, 243, 243, 265, 265, 272, 273, 287, 287, 288, 296, 313, 313, 318, 328, 328, 348, 348, 348, 352, 352, 373, 373, 393, 393, 398, 430, 436, 436, 450, 456, 462, 462, 474, 486, 506, 530, 530, 533, 533, 574, 578, 578, 587, 587, 609, 700, 700, 713, 713, 726, 777]}}, "density_of_states": {"bin_width_cm-1": 40, "percent_of_modes": [0, 1, 5, 12, 8, 8, 8, 9, 8, 6, 5, 6, 4, 6, 5, 1, 1, 6, 1, 1]}, "mean_frequency_cm-1": 351, "mean_frequency_by_element_cm-1": {"Sr": 148, "Zr": 225, "O": 431}, "debye_temperature_of_the_mean_frequency_K": 673, "widest_gap_cm-1": 27, "branch_groups": [{"branches": 74, "range_cm-1": [0, 731], "kinetic_energy_percent": {"O": 64, "Zr": 28}}, {"branches": 1, "range_cm-1": [758, 777], "kinetic_energy_percent": {"O": 96}}], "zero_point_energy_meV_per_atom": 65.2, "vibrational_free_energy_meV_per_atom": {"50 K": 65, "100 K": 64, "200 K": 56, "298 K": 40, "600 K": -44, "1000 K": -211}, "vibrational_entropy_J_per_K_mol_atoms": {"50 K": 0.8, "100 K": 3.9, "200 K": 11.8, "298 K": 18.7, "600 K": 33.8, "1000 K": 46.0}, "isochoric_heat_capacity_J_per_K_mol_atoms": {"50 K": 2.2, "100 K": 7.5, "200 K": 15.3, "298 K": 19.3, "600 K": 23.2, "1000 K": 24.3}, "isochoric_specific_heat_at_298_K_J_per_g_K": 0.451, "mean_on_site_force_constant_N_per_m": {"Sr": 128, "Zr": 344, "O": 199}, "rms_displacement_along_one_axis_at_298_K_Å": {"Sr": 0.072, "Zr": 0.057, "O": 0.073}, "rms_displacement_along_one_axis_at_0_K_Å": {"Sr": 0.038, "Zr": 0.032, "O": 0.054}, "rms_displacement_by_axis_at_298_K_Å": {"Sr": {"c": 0.068, "perpendicular to c": 0.073}, "Zr": {"c": 0.055, "perpendicular to c": 0.058}, "O": {"c": 0.073, "perpendicular to c": 0.074}}}, "ground_state": {"method": "r²SCAN", "program": "dft", "energy_above_hull_meV_per_atom": 0, "magnetic_order": "none"}, "notes_on_the_results": {"notes": ["The optical frequencies at Γ are without the shift of the longitudinal modes, which takes none above the highest.", "The zone's boundary is listed only where a wave doubles the cell. The softest mode there has 78% of its kinetic energy on Zr and 22% on O, and moves the atoms mostly perpendicular to c."]}, "run_times": {"this_property": ["r²SCAN single point, 27 runs (25 atoms, 32 k-points): 13 to 28 s each on 4 vCPUs (AMD EPYC), summing to 12 min.", "r²SCAN single point, 91 runs (50 atoms, 16 k-points): 13 to 24 s each on 16 vCPUs (AMD EPYC), summing to 28 min.", "r²SCAN DFPT permittivity and Born charges with their ground state (25 atoms, 32 k-points, further k-points of its own for the field's response): 13 s on 16 vCPUs (AMD EPYC).", "phonopy, phonon spectrum and thermal properties from given force constants (25 atoms): 13 s on 4 vCPUs (AMD EPYC).", "phonopy, phonon density of states from given force constants (25 atoms): 7 s on 4 vCPUs (AMD EPYC).", "phonopy, phonon dispersion from given force constants (25 atoms): 3 s on 4 vCPUs (AMD EPYC).", "Together these used 8.3 vCPU-hours."]}}